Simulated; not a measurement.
{"formula": "SrGe2F6", "space_group": "C2/m", "property": "relaxed structure and formation energy", "method": {"name": "r²SCAN+rVV10", "program": "dft", "known_error": "On layered crystals in our tests, it missed measured formation enthalpies by 0.08 eV per atom and volumes by 1.9% on average; but in 131 F-rich crystals, r²SCAN+rVV10, mostly without a U, made every volume smaller than the measured one, by 6% on average. Its competing phases and elements may have used any of our builds. Put on one zero, their energies agreed within 0.13 meV per atom in nine of ten, but about one magnetic run in fifty ended in another state."}, "notes": ["The hull is built from a list of measured and predicted phases of these elements, in the same method. Most of those were relaxed by a learned potential and then loosely by DFT, which in a few left the potential's cell as it was.", "A label such as F1 counts that element's sites, in the structure's order.", "The gap of a halide in r²SCAN+rVV10 is typically 25 to 35% too narrow, by our tests."], "caution": "Some of these results are doubtful; see the notes after them.", "values": {"formation_energy_eV_per_atom": -2.912, "energy_above_hull_meV_per_atom": 96, "cohesive_energy_eV_per_atom": 4.62, "band_gap_eV": 4.19, "gap_is_direct": false, "least_direct_gap_eV": 4.67, "density_g_per_cm3": 4.0, "volume_Å3_per_atom": 15.99, "magnetic_order": "none", "dimensions_of_bonding": 3, "is_polar": false, "nearest_neighbours_Å": {"Ge–F": 1.84, "Sr–F": 2.48}, "neighbours": {"Sr": "8 F (4 at 2.48, 2 at 2.51 and 2 at 2.69 Å)", "Ge": "3 F (2 at 1.84 and 1 at 1.92 Å) [GeF₃ trigonal pyramid]", "F1": "1 Ge at 1.92 Å and 2 Sr at 2.51 and 2.69 Å", "F2": "1 Ge at 1.84 Å and 1 Sr at 2.48 Å"}, "shortest_distances_of_other_pairs_Å": {"Ge–Ge": 3.41, "Sr–Ge": 3.75}, "lowest_mixture_of_other_formulas": [{"formula": "SrGeF6", "space_group": "R-3m", "share_of_atoms": 0.889, "formation_energy_eV_per_atom": -3.384, "structure_is_by_analogy": true}, {"formula": "Ge", "share_of_atoms": 0.111}], "energy_above_that_mixture_meV_per_atom": 96}, "structure": {"cell": {"a": 9.861, "b": 6.725, "c": 4.412, "beta": 79.77}, "sites": [["Sr", "2a", 0, 0, 0], ["Ge", "4i", 0.3339, 0, 0.4411], ["F", "4i", 0.1417, 0, 0.4185], ["F", "8j", 0.1388, 0.3026, 0.8517]], "relaxed_in": "r²SCAN+rVV10", "before_relaxation": {"source": "a calculated one from the Alexandria database", "space_group": "C2/m", "cell": {"a": 10.242, "b": 6.211, "c": 6.238, "beta": 91.06}, "sites": [["Sr", "2a", 0, 0, 0], ["Ge", "4i", 0.3408, 0, 0.3872], ["F", "4i", 0.1648, 0, 0.2893], ["F", "8j", 0.1154, 0.2807, 0.8074]]}}, "notes_on_the_results": {"notes": ["A learned potential took the relaxation's first steps, and DFT finished it. Its relaxation looked for no distortion of lower symmetry, except any that an order of spins or orbitals brings. A separate calculation of its harmonic phonons, in the same method, gave an imaginary mode. That may mean that the crystal would distort at 0 K. These values are for the structure as given.", "The crystal's relaxation moved far from the starting structure.", "Through its 8 F, Sr shares edges with 2 Sr, and corners with 8 Ge. Through its 3 F, Ge shares corners with 4 Sr.", "The crystal's strongest bonds, judged by their lengths, formed layers before its relaxation, and now form a three-dimensional network. A bond that joins them, Sr–F, has shortened from 4.77 to 2.69 Å.", "The formation energy is relative to fcc Sr (ferromagnetic in r²SCAN+rVV10, unlike the real metal; the moments lower that metal by about 8 meV per Sr atom), diamond Ge and F₂ molecules.", "No moments survive from a start with parallel spins.", "The band gap is indirect, from the zone-boundary point k = (0, 0, 0.5) to a point near k = (0, 0.6, 0). The least direct gap lies at a point near k = (0.45, 0.02, 0.53). Here k is in the reciprocal axes of the conventional cell."]}, "run_times": {"relaxation_and_ground_state": ["The learned potential PET-MAD, first guess at the structure, which DFT may not use (9 atoms): 14 s on 4 vCPUs (Intel Xeon).", "r²SCAN+rVV10 single point, 2 runs (9 atoms): 11 s (48 k-points, spin-polarised) and 19 s (288 k-points) on 4 vCPUs (AMD EPYC).", "r²SCAN+rVV10 relaxation, 2 runs (9 atoms): 10 s (64 k-points, 2 steps) and 27 s (48 k-points, 14 steps) on 4 vCPUs (AMD EPYC).", "r²SCAN+rVV10 single point with band energies (9 atoms, 64 k-points, bands at 136 k-points): 9 s on 16 vCPUs (AMD EPYC).", "r²SCAN+rVV10 single point with band energies, 2 runs (9 atoms, 64 k-points): 7 s (bands at 17 k-points) and 12 s (bands at 72 k-points) on 4 vCPUs (AMD EPYC).", "Together these used 9.1 vCPU-minutes."]}}